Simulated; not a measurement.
{"formula": "Mg3Cd", "space_group": "P6_3/mmc", "property": "relaxed structure and formation energy", "method": {"name": "r²SCAN", "program": "dft", "known_error": "On alloys and other crystals with few anions or none in our tests, it missed measured formation enthalpies by 0.05 eV per atom and volumes by 1.5% on average. Its competing phases and elements may have used one too. Put on one zero, their energies agreed within 0.13 meV per atom in nine of ten, but about one magnetic run in fifty ended in another state."}, "notes": ["A learned potential took the relaxation's first steps, and DFT finished it. No distortion of lower symmetry was looked for, except any that an order of spins or orbitals brings, so the crystal may be unstable against one.", "The hull is built from a list of measured and predicted phases of these elements, in the same method. Most of those were relaxed by a learned potential and then loosely by DFT, which in a few left the potential's cell as it was.", "The states at the Fermi level are averaged over about 0.1 eV.", "The formation energy is relative to hcp Mg and hcp Cd."], "structure": {"cell": {"a": 6.295, "c": 4.978}, "sites": [["Mg", "6h", 0.8314, 0.6628, 0.25], ["Cd", "2c", "1/3", "2/3", 0.25]], "relaxed_in": "r²SCAN", "before_relaxation": {"source": "a calculated one from the Materials Project", "space_group": "P6_3/mmc", "cell": {"a": 6.3, "c": 4.947}, "sites": [["Mg", "6h", 0.8325, 0.665, 0.25], ["Cd", "2c", "1/3", "2/3", 0.25]]}}, "values": {"formation_energy_eV_per_atom": -0.077, "energy_above_hull_meV_per_atom": 0, "cohesive_energy_eV_per_atom": 1.63, "band_gap_eV": 0.0, "states_at_fermi_level_per_eV_per_atom": 0.28, "unenhanced_sommerfeld_coefficient_mJ_per_K2_per_mol_of_atoms": 0.66, "density_g_per_cm3": 3.6, "volume_Å3_per_atom": 21.35, "magnetic_order": "none", "dimensions_of_bonding": 3, "is_polar": false, "nearest_neighbours_Å": {"Mg–Cd": 3.07}, "neighbours": {"Mg": "4 Cd (2 at 3.07 and 2 at 3.15 Å) and 8 Mg (4 at 3.09, 2 at 3.11 and 2 at 3.18 Å) [anticuboctahedron]", "Cd": "12 Mg (6 at 3.07 and 6 at 3.15 Å) [anticuboctahedron]"}, "lowest_mixture_of_other_formulas": [{"formula": "Mg2Cd", "space_group": "P-62m", "share_of_atoms": 0.75, "formation_energy_eV_per_atom": -0.092, "structure_is_from": "Alexandria"}, {"formula": "Mg", "share_of_atoms": 0.25}], "energy_above_that_mixture_meV_per_atom": -8}, "measured": ["The measured temperature of disordering is 428 K, by X-ray diffraction, on an alloy with 25.2 at% Cd (Yoshioka et al., Journal of Japan Institute of Light Metals, 1975).", "Measured: formation enthalpy -22 kJ/mol for Mg3Cd (D019).", "Measured: formation enthalpy -22.6 kJ/mol for Mg3Cd (DO19)."], "notes_on_the_results": {"notes": ["Another structure of this formula, one from the Materials Project in space group Pm-3m, lies 22 meV per atom above the crystal.", "The relaxed crystal is itself among the listed phases, one from the Materials Project, and the Materials Project or the COD lists a sample in its space group.", "No moments survive from a start with parallel spins."]}, "run_times": {"relaxation_and_ground_state": ["r²SCAN single point, 4 runs (8 atoms): from 7 s (80 k-points, spin-polarised) to 8 s (252 k-points, light settings) on 4 vCPUs (AMD EPYC), summing to 30 s.", "r²SCAN relaxation (8 atoms, 288 k-points, 5 steps): 12 s on 4 vCPUs (AMD EPYC).", "r²SCAN single point with band energies (8 atoms, 392 k-points, bands at 136 k-points): 13 s on 4 vCPUs (AMD EPYC).", "Together these used 3.7 vCPU-minutes."]}}